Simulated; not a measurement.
{"formula": "WCo5", "space_group": "P-62m", "property": "optical response and colour of a metal", "method": {"name": "r²SCAN", "program": "dft", "known_error": "In our tests on 21 metals, its reflectance near 633 nm missed the measured one by 4 percentage points in the median, but by 19 to 28 in copper, TiN and AuAl₂, and in an earlier test by 38 in VN."}, "notes": ["The spectrum is that of independent particles, without local fields or spin–orbit coupling. The free electrons' damping isn't calculated, but taken as 0.1 eV. The transitions between bands are smeared by 0.1 eV, and their lifetimes, which would smooth peaks and dips, are left out.", "A reflectance is a flat surface's at normal incidence, and the colour is that of its mirror reflection in daylight. They and ε are means over polarisations. The film is free-standing and has that mean ε, and the sunlight is AM1.5G. The sphere is far smaller than the wavelength, and a value for a range is a mean over photon energy. The dip is the lowest clear local minimum from 390 to 750 nm, and its place is only rough.", "These are the figures of the magnetic order that is given, and can change much with that order. The plasma energy and colour can be far off if the moments are false.", "The lowest plasmon is taken as the first energy at which ε₁ rises through zero with an ε₂ under 2, or under 5 if that zero is sharp. The strongest peak of energy loss can lie far higher. Over 8 eV ε₁ often grazes zero, so the plasmon can be many eV wide, and another zero could have counted. Its energy hasn't been tested against measurement.", "The remaining notes are on the crystal's structure and ground state.", "r²SCAN puts the magnetic metals Cr, Fe and Co too low in energy beside many of their compounds, so one that has been made can seem unstable, most of all where that element is among its competing phases.", "r²SCAN can give a metal moments that are too large, or that the real one lacks, and can choose the wrong order."], "structure": {"cell": {"a": 4.378, "c": 4.094}, "sites": [["W", "1a", 0, 0, 0], ["Co", "2c", "1/3", "2/3", 0], ["Co", "3g", 0.3497, 0, 0.5]], "relaxed_in": "r²SCAN", "starting_structure": "a calculated one from the Alexandria database"}, "values": {"unscreened_plasma_energy_of_free_electrons_eV": 3.99, "least_unscreened_plasma_energy_over_polarisations_eV": 3.8, "polarisation_of_plasmon_and_onset": "along c", "lowest_plasmon_eV": 15.51, "interband_onset_eV": null, "reflectance_percent": {"450 nm": 60, "550 nm": 61, "633 nm": 58, "650 nm": 58}, "permittivity_at_633_nm": {"ε1": 5.6, "ε2": 31}, "dip_in_reflectance": {"wavelength_nm": 480, "reflectance_percent": 58}, "interband_ε2": {"0.5 eV": 95, "0.75 eV": 52, "1 eV": 37, "1.25 eV": 39, "1.5 eV": 40, "2 eV": 31, "3 eV": 27, "5 eV": 8.8}, "colour_CIELAB": {"L*": 82, "a*": -1, "b*": 1, "C*": 1}, "sunlight_absorbed_by_an_opaque_piece_percent": 37, "daylight_through_a_10_nm_film_percent": 13, "width_of_hyperbolic_range_eV": 0.0, "absorption_of_a_small_sphere_in_water_um2_per_um3": {"400 to 700 nm": 8.7, "700 to 1350 nm": 3.7}, "mean_interband_ε2_from_800_to_2500_nm": 47}, "ground_state": {"method": "r²SCAN", "program": "dft", "energy_above_hull_meV_per_atom": 169, "magnetic_order": "ferromagnetic"}, "notes_on_the_results": {"notes": ["The free electrons' plasma energy is 3.99 eV (3.8 across c and 4.3 along c). The plasmon is given for light polarised along c, where the crystal conducts best. That polarisation's ε₁ first rises through zero at 1.64 eV, but with an ε₂ of 25 that is too damped to count as a plasmon. The lowest zero that is sharp, or has little loss, is the plasmon at 15.51 eV.", "For light polarised along c, the ε₂ of the transitions between bands is already over 1 at 0.3 eV, the lowest energy that is looked at, so no onset is given. A clear window, in which it stays under 1 just above the plasmon, is looked for only where the plasmon lies under 5 eV.", "At 633 nm, depending on the polarisation, it reflects 59% across c and 56% along c, a contrast of 4 points by the unrounded values.", "The absorption of a small sphere of it in water has no strong, clear peak between 0.5 and 5 eV, but rises to 50 μm² per μm³ by 5 eV. The sphere's plasmon needs ε₁ near −3.5 and a small ε₂.", "From 0.92 eV to 1.64 eV, ε₁ is negative for one polarisation and positive for another, and that is the widest of several such stretches. But to count as hyperbolic it has to be larger in size than ε₂ in both, and no such range is 0.05 eV wide. Within that stretch it comes nearest at 1.07 eV, where ε is 11 + 37i across c and −11 + 38i along c."]}, "run_times": {"this_property": ["r²SCAN single point with independent-particle optics (6 atoms, 12×12×12 k-mesh, 108 bands, k·p interpolation between the k-points, spin-polarised): 3.9 min on 4 vCPUs (Intel Xeon)."]}}